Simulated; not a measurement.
{"material": "amorphous SiO₂/largely crystalline HfO₂ with an oxide layer of 50% Al and 50% Hg", "family": "dipole layers between amorphous silica and largely crystalline hafnia", "design": {"dopant": "Hg", "codopant": "Al", "share": 50}, "added_cations_1e14_per_cm2": {"Al": 3.63, "Hg": 3.63}, "method": "Learned potentials made this structure. NEP89 quenched the two films, and PET-MAD relaxed them, and then, with every mass set to 25 u, melted the middle of the stack at 5000 K, held it at 3200 K for 4.5 ps, cooled it to 1400 K in 9 ps and then to 100 K, and relaxed it. r²SCAN at 500 eV (PAW, Γ point, dipole correction) then relaxed it for up to 12 steps, towards 0.12 eV/Å. Atoms tagged 0 stayed where the potentials put them, and those tagged 2 moved as one body. The undoped stacks' and crystalline oxides' values were calculated beforehand in the DFT code, with the same PAW files. A threshold shift is the vacuum step of a blank, which is the same stack with a layer of HfO₂, less this stack's.", "check_against_measurements": "This method missed its check: for six elements, differences between mean shifts were 0.32 V off, where 0.25 was allowed and predicting no change gives 0.44. That supports a large change's direction, and not its size. The other quantities are unchecked. Measured with Al alone, in other stacks: +40 mV for each 10¹⁴/cm² (Suarez-Segovia et al., IEEE Electron Device Letters), and +0.12 V for 0.56 nm of its oxide (Zheng et al., IEEE Transactions on Electron Devices, 2022). No measured shift was compared for Hg.", "limits": "There is no silicon channel, gate metal or fixed charge, and the layer was put at the interface by hand. The potentials have no explicit long-range electrostatics. PET-MAD's energies favour large dipoles more than r²SCAN's do, so it probably exaggerates differences between layers. The slab's free faces can set its gap. The melt's height is fixed by an assumed volume for each oxide, which the added thickness mostly repeats.", "note": "This is one small glass. Its step scatters from glass to glass by 0.6 to 1.2 V, depending on the layer, so only the mean of many is a prediction. A state's shares are as the DFT code divides it among the atoms, and another division would give other shares.", "zero_of_the_shifts": "The blank only adds HfO₂ to HfO₂, which should shift nothing, yet its vacuum step lies 0.26 ± 0.05 V from that of the stack with no layer, for an unknown cause. So the zero of these shifts is unsure by about that much, and those from the blank were mostly more negative than the measured ones.", "threshold_shift_of_all_cells_V": {"mean": -0.323, "standard_error": 0.075, "cells": 103, "mean_from_the_stack_with_no_layer": -0.052}, "r2SCAN": {"vacuum_step_hafnia_less_silica_eV": -2.07, "slab_gap_eV": 1.372, "highest_filled_state_shares": {"Si": 0.04, "O": 0.8, "Hf": 0.0, "Al": 0.0, "Hg": 0.16}, "lowest_empty_state_shares": {"Si": 0.0, "O": 0.45, "Hf": 0.04, "Al": 0.01, "Hg": 0.5}, "threshold_shift_V": 0.666, "largest_force_left_eV_per_angstrom": 0.169, "dopants": {"Al": {"effective_coordination_number": 4.0, "oxygen_bond_angstrom": 1.783, "share_of_its_oxygens_on_Si": 0.29, "share_of_its_oxygens_on_Hf": 0.64}, "Hg": {"effective_coordination_number": 2.36, "oxygen_bond_angstrom": 2.085, "share_of_its_oxygens_on_Si": 0.5, "share_of_its_oxygens_on_Hf": 0.5}}, "Si_O_Si_bridges": 44, "oxygens_on_one_Si": 8, "O_O_bonds": 0}, "structure_from_the_learned_potentials": {"cell_angstrom": [10.5, 10.5, 29.0], "elements": "Si O Si O O Si Si O Si O O O O Si O Si O O O O Si O Si O O Si Si Si O O O O Si O O Si O O O Si O O O Si O Si O O O O O O O Si Si O O O O O O O Si Si Si O Si O O Si O O O Hf O O O Hf Hf O Hf O O O O O O O O O O Hf O O O Hf O O O Hf O O O O O Hf O O O Hf O Hf O Hf Hf O Hf O O O O O Hf Hf O Hf Hf O O O Hf O Hf Hf O O Hf O O O Hf O Hf Hf O Al Al Al O Al O O O O O O Hg Hg Hg O O Hg", "tags": "000011000110111111111010000111101010110101001101010011001110000000001100122111212212122122211111112122112221221221221211122211112212211221222111111111111111111111", "positions_angstrom": [[4.75, 7.036, 8.8], [2.42, 5.132, 6.054], [0.911, 1.338, 6.319], [9.968, 1.146, 5.55], [8.027, 0.906, 12.228], [7.133, 5.458, 9.44], [4.015, 5.354, 6.432], [6.361, 6.863, 9.01], [9.177, 10.267, 5.983], [10.29, 7.888, 10.097], [5.241, 0.777, 12.427], [8.077, 5.046, 8.152], [0.065, 1.837, 12.296], [3.724, 0.17, 12.696], [6.026, 4.359, 9.768], [9.808, 8.31, 11.604], [6.021, 6.608, 12.539], [8.205, 8.109, 11.762], [2.633, 1.336, 13.082], [2.08, 9.002, 9.307], [1.792, 4.812, 9.498], [4.184, 5.686, 8.04], [3.564, 9.434, 9.892], [8.884, 2.545, 8.264], [4.571, 6.675, 5.643], [6.017, 2.934, 6.406], [1.333, 4.062, 6.647], [6.562, 1.555, 11.838], [0.025, 7.452, 12.784], [0.109, 6.113, 14.993], [3.205, 9.932, 11.377], [9.097, 10.41, 7.623], [9.635, 7.054, 14.12], [2.568, 8.235, 5.663], [4.236, 7.891, 10.093], [8.727, 3.839, 7.291], [10.164, 9.825, 11.971], [6.588, 1.434, 10.187], [7.56, 3.459, 6.202], [7.57, 6.635, 12.141], [10.188, 4.301, 6.654], [2.661, 6.033, 12.471], [1.618, 2.688, 5.813], [0.97, 7.788, 9.015], [1.694, 6.344, 9.006], [9.55, 0.771, 11.665], [4.386, 8.223, 7.739], [6.552, 3.048, 12.499], [6.209, 0.022, 7.658], [9.591, 0.868, 10.051], [0.701, 8.116, 7.481], [10.209, 9.089, 5.462], [0.702, 4.749, 10.752], [1.25, 2.15, 13.375], [6.171, 10.5, 6.028], [0.667, 1.459, 7.918], [7.984, 5.764, 10.804], [2.984, 4.374, 10.582], [4.445, 0.222, 9.28], [5.818, 1.536, 5.567], [7.659, 10.104, 5.453], [1.819, 3.884, 8.169], [4.148, 8.184, 6.117], [5.887, 1.155, 8.768], [1.2, 8.951, 6.177], [4.926, 4.071, 6.014], [9.696, 1.158, 8.509], [5.078, 9.391, 5.527], [8.409, 6.154, 13.485], [1.924, 4.731, 11.889], [1.77, 10.483, 6.188], [5.759, 2.565, 7.977], [6.866, 5.935, 17.923], [4.386, 2.414, 23.123], [0.385, 9.418, 21.535], [4.31, 0.709, 19.616], [3.716, 9.619, 13.896], [5.489, 9.448, 19.395], [7.051, 7.664, 22.02], [1.533, 6.104, 17.955], [4.388, 5.913, 23.122], [3.242, 0.665, 23.545], [9.493, 0.545, 19.524], [5.684, 7.663, 23.492], [4.234, 4.224, 19.665], [0.387, 5.916, 21.534], [5.636, 9.417, 21.536], [9.384, 5.924, 17.675], [0.432, 4.164, 23.489], [8.161, 2.414, 21.731], [8.164, 5.915, 21.729], [2.717, 4.31, 18.094], [6.842, 7.689, 19.862], [9.497, 7.623, 19.661], [1.113, 1.613, 17.745], [5.383, 5.895, 19.367], [1.555, 7.679, 19.911], [1.543, 0.66, 19.949], [8.492, 4.165, 23.542], [0.176, 5.941, 19.417], [5.633, 2.416, 21.536], [3.244, 7.665, 23.544], [1.665, 9.371, 17.986], [0.972, 9.727, 15.203], [0.382, 2.413, 21.532], [9.637, 2.413, 23.119], [3.241, 4.165, 23.547], [3.316, 0.62, 16.115], [5.683, 4.164, 23.492], [9.64, 9.414, 23.123], [6.812, 0.67, 19.853], [9.636, 5.913, 23.12], [0.435, 0.666, 23.492], [8.044, 4.153, 18.172], [1.8, 4.165, 22.019], [2.914, 9.416, 21.732], [2.895, 0.601, 18.101], [5.636, 5.914, 21.535], [6.965, 9.405, 17.904], [1.539, 4.068, 19.761], [9.209, 0.728, 16.238], [8.494, 0.666, 23.547], [4.388, 9.415, 23.121], [7.05, 0.665, 22.021], [6.772, 4.144, 19.845], [0.258, 9.362, 19.381], [8.083, 7.648, 18.221], [6.757, 2.39, 17.882], [2.911, 2.416, 21.734], [2.914, 5.914, 21.732], [5.326, 2.466, 19.392], [5.684, 0.666, 23.494], [1.8, 0.664, 22.017], [2.93, 7.694, 18.073], [2.98, 7.979, 15.976], [8.162, 9.415, 21.739], [1.802, 7.665, 22.018], [4.161, 9.398, 17.91], [8.493, 7.662, 23.546], [0.434, 7.666, 23.491], [7.05, 4.165, 22.018], [9.287, 2.481, 17.926], [8.105, 0.686, 18.059], [0.17, 2.312, 19.43], [4.33, 7.62, 19.612], [2.682, 9.673, 15.306], [10.498, 2.18, 16.435], [10.182, 5.067, 16.268], [9.082, 8.288, 15.011], [9.912, 9.598, 15.875], [9.51, 9.11, 17.631], [3.773, 2.556, 17.891], [0.649, 2.108, 14.828], [8.689, 4.027, 16.024], [0.869, 3.901, 16.838], [4.019, 5.84, 17.75], [5.053, 5.029, 11.555], [2.738, 6.921, 14.268], [5.142, 1.781, 15.496], [1.698, 3.694, 13.059], [9.493, 4.232, 19.626], [7.331, 3.29, 14.516]]}, "structure_after_r2SCAN": {"cell_angstrom": [10.5, 10.5, 29.0], "elements": "Si O Si O O Si Si O Si O O O O Si O Si O O O O Si O Si O O Si Si Si O O O O Si O O Si O O O Si O O O Si O Si O O O O O O O Si Si O O O O O O O Si Si Si O Si O O Si O O O Hf O O O Hf Hf O Hf O O O O O O O O O O Hf O O O Hf O O O Hf O O O O O Hf O O O Hf O Hf O Hf Hf O Hf O O O O O Hf Hf O Hf Hf O O O Hf O Hf Hf O O Hf O O O Hf O Hf Hf O Al Al Al O Al O O O O O O Hg Hg Hg O O Hg", "tags": "000011000110111111111010000111101010110101001101010011001110000000001100122111212212122122211111112122112221221221221211122211112212211221222111111111111111111111", "positions_angstrom": [[4.75, 7.036, 8.8], [2.42, 5.132, 6.054], [0.911, 1.338, 6.319], [9.968, 1.146, 5.55], [8.232, 0.83, 12.209], [7.142, 5.459, 9.422], [4.015, 5.354, 6.432], [6.361, 6.863, 9.01], [9.177, 10.267, 5.983], [10.28, 7.854, 10.095], [5.47, 0.681, 12.422], [8.077, 5.046, 8.152], [0.348, 1.682, 12.172], [3.981, 0.013, 12.678], [6.057, 4.339, 9.78], [9.936, 8.184, 11.651], [6.261, 6.379, 12.808], [8.362, 7.957, 11.976], [2.907, 1.14, 13.183], [2.082, 9.0, 9.334], [1.838, 4.8, 9.486], [4.184, 5.686, 8.04], [3.587, 9.423, 9.871], [8.884, 2.545, 8.264], [4.571, 6.675, 5.643], [6.017, 2.934, 6.406], [1.333, 4.062, 6.647], [6.767, 1.46, 11.805], [0.266, 7.274, 12.725], [0.508, 5.657, 14.783], [3.306, 9.9, 11.38], [9.097, 10.41, 7.623], [9.992, 6.667, 14.035], [2.568, 8.235, 5.663], [4.243, 7.872, 10.099], [8.727, 3.839, 7.291], [10.298, 9.698, 12.017], [6.683, 1.392, 10.165], [7.56, 3.459, 6.202], [7.745, 6.457, 12.222], [10.188, 4.301, 6.654], [2.968, 5.792, 12.399], [1.618, 2.688, 5.813], [0.97, 7.788, 9.015], [1.694, 6.34, 9.04], [9.745, 0.648, 11.628], [4.386, 8.223, 7.739], [6.812, 2.945, 12.526], [6.209, 0.022, 7.658], [9.675, 0.769, 10.035], [0.701, 8.116, 7.481], [10.209, 9.089, 5.462], [0.823, 4.689, 10.815], [1.513, 1.946, 13.282], [6.171, 10.5, 6.028], [0.667, 1.459, 7.918], [8.023, 5.734, 10.781], [3.087, 4.266, 10.448], [4.463, 0.232, 9.293], [5.818, 1.536, 5.567], [7.659, 10.104, 5.453], [1.819, 3.884, 8.169], [4.148, 8.184, 6.117], [5.887, 1.155, 8.768], [1.2, 8.951, 6.177], [4.926, 4.071, 6.014], [9.696, 1.158, 8.509], [5.078, 9.391, 5.527], [8.744, 5.8, 13.395], [2.133, 4.536, 11.812], [1.77, 10.483, 6.188], [5.759, 2.565, 7.977], [7.287, 5.484, 17.776], [4.852, 1.924, 22.974], [0.852, 8.928, 21.386], [4.717, 0.233, 19.553], [4.091, 9.364, 13.784], [5.913, 8.974, 19.27], [7.518, 7.174, 21.871], [1.957, 5.647, 17.773], [4.854, 5.423, 22.973], [3.709, 0.175, 23.396], [9.93, 0.084, 19.443], [6.151, 7.172, 23.343], [4.666, 3.757, 19.542], [0.854, 5.426, 21.385], [6.102, 8.926, 21.387], [9.815, 5.476, 17.524], [0.899, 3.674, 23.34], [8.628, 1.924, 21.582], [8.63, 5.424, 21.58], [3.134, 3.859, 17.991], [7.287, 7.207, 19.707], [9.933, 7.152, 19.491], [1.433, 1.106, 17.621], [5.817, 5.427, 19.224], [2.004, 7.186, 19.757], [1.97, 0.187, 19.806], [8.958, 3.674, 23.393], [0.628, 5.489, 19.278], [6.099, 1.925, 21.387], [3.71, 7.175, 23.395], [2.045, 8.883, 17.861], [1.349, 9.299, 15.082], [0.849, 1.923, 21.383], [10.103, 1.923, 22.97], [3.707, 3.675, 23.398], [3.634, 0.195, 16.027], [6.149, 3.673, 23.343], [10.106, 8.923, 22.974], [7.246, 0.234, 19.661], [10.103, 5.423, 22.971], [0.902, 0.175, 23.342], [8.515, 3.765, 17.985], [2.267, 3.674, 21.87], [3.38, 8.925, 21.583], [3.225, 0.11, 18.1], [6.102, 5.424, 21.386], [7.337, 8.908, 17.748], [1.966, 3.607, 19.629], [9.599, 0.274, 16.09], [8.96, 0.176, 23.398], [4.854, 8.924, 22.972], [7.517, 0.174, 21.872], [7.219, 3.56, 19.585], [0.667, 8.886, 19.283], [8.494, 7.183, 18.061], [6.988, 1.74, 17.476], [3.377, 1.925, 21.585], [3.381, 5.423, 21.583], [5.724, 1.975, 19.288], [6.15, 0.176, 23.345], [2.266, 0.174, 21.868], [3.355, 7.23, 17.945], [3.441, 7.61, 15.872], [8.629, 8.925, 21.59], [2.268, 7.174, 21.869], [4.548, 8.987, 17.816], [8.96, 7.171, 23.397], [0.901, 7.176, 23.342], [7.516, 3.674, 21.869], [9.57, 1.992, 17.82], [8.581, 0.104, 17.937], [0.537, 1.874, 19.298], [4.774, 7.151, 19.458], [3.045, 9.256, 15.17], [10.837, 1.717, 16.326], [10.645, 4.648, 16.113], [9.453, 7.78, 15.088], [10.316, 9.159, 15.78], [9.87, 8.761, 17.56], [4.096, 2.06, 17.842], [0.826, 1.869, 14.697], [9.09, 3.678, 15.844], [1.203, 3.425, 16.801], [4.445, 5.37, 17.623], [5.189, 5.038, 11.551], [3.176, 6.59, 14.183], [5.568, 0.885, 16.148], [1.982, 3.483, 12.984], [9.925, 3.793, 19.455], [8.016, 3.329, 14.113]]}, "run_times": ["melt and quench of 2 cells with the learned potential PET-MAD, 64 runs (162 atoms): 2,296 to 6,358 s each on 4 vCPUs (AMD EPYC, Intel Xeon).", "r²SCAN relaxation, 126 runs (162 atoms): 115 to 1,462 s each on 16 vCPUs (AMD EPYC, Intel Xeon).", "HSE06 single point, 4 runs (162 atoms): 617 to 666 s each on 16 vCPUs (AMD EPYC)."]}